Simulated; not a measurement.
{"series": "Knocking atoms off bare monoclinic HfO₂(-111), then modified (O replaced by 2 Br: 9 in the cell, or 6.9 per nm²), along the normal", "what_changes": "the kicked atoms", "about": "These values are gathered from the members' own records, and the series may have further members that aren't given here. A pair of members is compared in the methods that have both. The methods disagree on it if two put it in opposite orders, each by more than any stated margin, and it's otherwise too close to tell if one is within that margin. Signs are counted likewise. A percentage is null where the mean size is within the margin. Agreement between methods doesn't show that they're right.", "quantities": [{"quantity": "the frozen removal energy, in eV", "methods_and_checks": ["In VASP, on few k-points. The energy to take the kicked atoms far away with every atom frozen, theirs and the slab's, as single points on the r²SCAN structure. The slab and the free atoms are each neutral, and each the lowest that a few starting spins led to. The other methods start from r²SCAN's electronic states, and only rVV10 has long-range dispersion. Nothing relaxes, so it's more than a desorption energy. It can't be measured."], "members": [{"member": "HfBr from atom 105, with 5 bonds to Br and O", "note": "Its own record lists doubts.", "r²SCAN": 17.86, "r²SCAN+rVV10": 18.39, "PBEsol": 17.45, "RPBE": 15.23, "HSE06": 18.21}, {"member": "HfBr₃ from atom 83, with 3 bonds to Br", "r²SCAN": 4.68, "r²SCAN+rVV10": 5.16, "PBEsol": 4.68, "RPBE": 3.58, "HSE06": 4.53}], "agreement": {"margin": 0.1, "all methods": {"on_each_member's_sign": {"agree": 2, "disagree": 0}, "on_each_pair's_order": {"agree": 1, "disagree": 0}}, "r²SCAN+rVV10 against r²SCAN": {"on_each_member's_sign": {"agree": 2, "disagree": 0}, "on_each_pair's_order": {"agree": 1, "disagree": 0}, "mean_difference": 0.505, "mean_absolute_difference_as_percent_of_the_mean_size": 4.5, "mean_absolute_difference_in_changes_between_members_as_percent_of_their_mean_size": 0.4}, "PBEsol against r²SCAN": {"on_each_member's_sign": {"agree": 2, "disagree": 0}, "on_each_pair's_order": {"agree": 1, "disagree": 0}, "mean_difference": -0.205, "mean_absolute_difference_as_percent_of_the_mean_size": 1.8, "mean_absolute_difference_in_changes_between_members_as_percent_of_their_mean_size": 3.1}, "RPBE against r²SCAN": {"on_each_member's_sign": {"agree": 2, "disagree": 0}, "on_each_pair's_order": {"agree": 1, "disagree": 0}, "mean_difference": -1.86, "mean_absolute_difference_as_percent_of_the_mean_size": 16.5, "mean_absolute_difference_in_changes_between_members_as_percent_of_their_mean_size": 11.6}, "HSE06 against r²SCAN": {"on_each_member's_sign": {"agree": 2, "disagree": 0}, "on_each_pair's_order": {"agree": 1, "disagree": 0}, "mean_difference": 0.1, "mean_absolute_difference_as_percent_of_the_mean_size": 2.2, "mean_absolute_difference_in_changes_between_members_as_percent_of_their_mean_size": 3.8}}}]}